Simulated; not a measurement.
{"formula": "Ti3Pd4As4", "space_group": "Pm", "property": "band gap", "method": {"name": "HSE06, without phonons or spin–orbit coupling", "program": "dft", "known_error": "In our tests HSE06 closed several narrow gaps, of up to 0.3 eV, and an optical one of 0.75 eV. A zero can also be false where the real crystal has a lower symmetry."}, "structure": {"cell": {"a": 6.366, "b": 3.818, "c": 7.55, "beta": 91.03}, "sites": [["Ti", "1a", 0, 0, 0], ["Ti", "1a", 0.4962, 0, 0.1286], ["Ti", "1b", 0.5817, 0.5, 0.5046], ["Pd", "1a", 0.4037, 0, 0.7542], ["Pd", "1a", 0.8972, 0, 0.3835], ["Pd", "1b", 0.1876, 0.5, 0.2541], ["Pd", "1b", 0.6785, 0.5, 0.878], ["As", "1a", 0.3097, 0, 0.4376], ["As", "1a", 0.82, 0, 0.6978], ["As", "1b", 0.2651, 0.5, 0.9338], ["As", "1b", 0.7772, 0.5, 0.1936]], "relaxed_in": "r²SCAN", "starting_structure": "a calculated one from the Open Quantum Materials Database"}, "values": {"band_gap_eV": 0.0}, "ground_state": {"method": "r²SCAN", "program": "dft", "energy_above_hull_meV_per_atom": 2, "band_gap_eV": 0.0, "magnetic_order": "none"}, "notes_on_the_results": {"notes": ["The valence and conduction bands overlap, by at least 0.36 eV."]}, "run_times": {"this_property": ["HSE06 single point with band energies (11 atoms, 105 k-points, bands at 16 k-points): 5.4 min on 16 vCPUs (AMD EPYC)."]}}